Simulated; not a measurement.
{"formula": "AgAuSe2", "space_group": "P2_1/c", "property": "Bader charges", "method": {"name": "r²SCAN, with Bader's analysis of the density", "program": "our DFT code", "known_error": "In our tests on over 100 crystals, our DFT code's and VASP's mean charges of an element differed by 0.01 e in the median, and by about 0.3 e at most, in perchlorates, where our DFT code's match a calculation with all the electrons."}, "notes": ["A Bader charge is not an oxidation state: in a salt it's usually smaller, and in an alloy it also counts how the atoms share the space.", "Our own script averages the atoms' charges, and gives any maximum of the density on a bond between two like atoms of a non-metal or metalloid to those atoms.", "Electrons between the atoms, as in an electride, count as an atom's unless the density has a maximum there.", "The values leave out spin–orbit coupling.", "The remaining notes are on the crystal's structure and ground state.", "r²SCAN puts Cu's and Ag's filled d levels too high, so such a compound's gap is typically 0.6 to 1.1 eV too narrow, and can close."], "caution": "The crystal's structure or ground state is in some doubt; see the notes after the results.", "structure": {"cell": {"a": 6.399, "b": 4.638, "c": 6.557, "beta": 109.59}, "sites": [["Ag", "2a", 0, 0, 0], ["Au", "2d", 0.5, 0, 0.5], ["Se", "4e", 0.2703, 0.135, 0.738]], "relaxed_in": "r²SCAN", "starting_structure": "a calculated one, made by putting other elements into a structure from the Materials Project or the Crystallography Open Database and relaxing it with the learned potential PET-OMat"}, "values": {"mean_charges_e": {"Ag": 0.35, "Au": 0.16, "Se": -0.26}, "mean_basin_volumes_Å3": {"Ag": 21.4, "Au": 22.3, "Se": 24.0}}, "ground_state": {"method": "r²SCAN", "program": "our DFT code", "energy_above_hull_meV_per_atom": 19, "magnetic_order": "none"}, "notes_on_the_results": {"notes": ["The remaining notes are on the crystal's structure and ground state.", "The crystal lies 19 meV per atom above another structure of this formula, one from Alexandria in space group C2/m."]}, "run_times": {"this_property": ["Our DFT code, r²SCAN single point with Bader charges (8 atoms, 504 k-points): 12 s on 16 vCPUs (AMD EPYC)."]}}